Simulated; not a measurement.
{"material": "amorphous SiO₂/largely crystalline HfO₂ with an oxide layer of Ge", "family": "dipole layers between amorphous silica and largely crystalline hafnia", "design": {"dopant": "Ge", "codopant": null, "share": 50}, "added_cations_1e14_per_cm2": {"Ge": 7.26}, "method": "Learned potentials made this structure. NEP89 quenched the two films, and PET-MAD relaxed them, and then, with every mass set to 25 u, melted the middle of the stack at 5000 K, held it at 3200 K for 4.5 ps, cooled it to 1400 K in 9 ps and then to 100 K, and relaxed it. r²SCAN at 500 eV (PAW, Γ point, dipole correction) then relaxed it for up to 12 steps, towards 0.12 eV/Å. Atoms tagged 0 stayed where the potentials put them, and those tagged 2 moved as one body. The undoped stacks' and crystalline oxides' values were calculated beforehand in the DFT code, with the same PAW files. A threshold shift is the vacuum step of a blank, which is the same stack with a layer of HfO₂, less this stack's.", "check_against_measurements": "This method missed its check: for six elements, differences between mean shifts were 0.32 V off, where 0.25 was allowed and predicting no change gives 0.44. That supports a large change's direction, and not its size. The other quantities are unchecked. No measured shift was compared for Ge.", "limits": "There is no silicon channel, gate metal or fixed charge, and the layer was put at the interface by hand. The potentials have no explicit long-range electrostatics. PET-MAD's energies favour large dipoles more than r²SCAN's do, so it probably exaggerates differences between layers. The slab's free faces can set its gap. The melt's height is fixed by an assumed volume for each oxide, which the added thickness mostly repeats.", "note": "This is one small glass. Its step scatters from glass to glass by 0.6 to 1.2 V, depending on the layer, so only the mean of many is a prediction. A state's shares are as the DFT code divides it among the atoms, and another division would give other shares.", "zero_of_the_shifts": "The blank only adds HfO₂ to HfO₂, which should shift nothing, yet its vacuum step lies 0.26 ± 0.05 V from that of the stack with no layer, for an unknown cause. So the zero of these shifts is unsure by about that much, and those from the blank were mostly more negative than the measured ones.", "threshold_shift_of_all_cells_V": {"mean": 0.011, "standard_error": 0.078, "cells": 122, "mean_from_the_stack_with_no_layer": 0.277}, "r2SCAN": {"vacuum_step_hafnia_less_silica_eV": -1.98, "slab_gap_eV": 3.956, "highest_filled_state_shares": {"Si": 0.0, "O": 0.94, "Hf": 0.06, "Ge": 0.0}, "lowest_empty_state_shares": {"Si": 0.0, "O": 0.58, "Hf": 0.13, "Ge": 0.29}, "threshold_shift_V": -0.102, "largest_force_left_eV_per_angstrom": 0.081, "dopants": {"Ge": {"effective_coordination_number": 4.27, "oxygen_bond_angstrom": 1.785, "share_of_its_oxygens_on_Si": 0.14, "share_of_its_oxygens_on_Hf": 0.79}}, "Si_O_Si_bridges": 45, "oxygens_on_one_Si": 6, "O_O_bonds": 0}, "structure_from_the_learned_potentials": {"cell_angstrom": [10.5, 10.5, 29.0], "elements": "Si Si Si O O Si O Si O O O O O Si O Si O Si O O O Si O O Si O O O O O Si Si Si O Si Si O Si O O O O Si O Si O O O O O Si Si O O O Si Si O O O Si O O Si O O O O O O O O Hf O O O Hf O O O O O O O O O O O Hf Hf O O O O Hf O Hf Hf Hf Hf Hf O O O O Hf O Hf O Hf Hf O O O O Hf O O Hf O Hf Hf Hf O O Hf Hf O Hf Hf O O O O Hf O O O O O O O O O O O Ge Ge O O O O O O Ge O Ge O O O Ge O O Ge Ge Ge O O", "tags": "100000100111101010100010000011111100110000011010001111111110111101101000122212212212222111111221112121211212122211211122211221112212212111221221111111111111111111111111", "positions_angstrom": [[4.634, 6.564, 11.71], [4.351, 6.326, 8.75], [2.448, 8.462, 7.901], [2.838, 4.144, 6.061], [7.627, 9.33, 5.203], [5.653, 1.527, 7.65], [5.015, 0.901, 8.983], [7.677, 0.293, 5.898], [6.146, 0.677, 6.331], [1.81, 5.178, 12.549], [8.78, 6.695, 12.218], [3.908, 6.597, 10.265], [4.143, 7.859, 12.588], [7.079, 5.138, 6.004], [7.604, 9.685, 11.311], [1.261, 4.443, 6.311], [2.338, 4.29, 10.224], [0.442, 7.311, 6.252], [4.389, 9.518, 10.656], [1.574, 8.473, 6.518], [0.241, 3.421, 5.51], [9.214, 2.897, 5.826], [9.697, 4.342, 13.036], [8.537, 1.519, 5.167], [8.112, 7.9, 5.833], [5.745, 7.101, 8.592], [7.882, 7.853, 7.454], [10.353, 6.924, 7.703], [10.28, 3.752, 10.35], [9.99, 10.301, 11.915], [0.086, 7.563, 9.212], [9.056, 10.026, 10.598], [7.719, 6.044, 11.232], [0.441, 6.181, 9.999], [7.291, 6.694, 8.443], [4.309, 4.074, 6.74], [8.094, 0.385, 13.626], [7.156, 9.767, 12.877], [3.362, 9.729, 8.249], [4.557, 2.524, 7.052], [8.149, 4.062, 5.442], [8.451, 0.153, 7.316], [8.473, 1.536, 8.184], [9.571, 8.685, 9.824], [3.79, 0.047, 9.568], [7.405, 5.312, 7.595], [1.452, 8.428, 9.164], [3.285, 7.091, 7.815], [7.002, 2.208, 8.254], [9.685, 7.836, 5.399], [4.261, 9.472, 12.268], [9.231, 3.68, 11.595], [8.123, 6.551, 9.764], [3.201, 2.717, 12.166], [7.845, 4.429, 11.212], [9.925, 1.169, 12.86], [2.432, 1.288, 11.932], [8.965, 0.852, 9.613], [0.985, 1.648, 12.54], [4.376, 4.826, 8.174], [2.91, 4.258, 11.762], [6.244, 6.592, 11.59], [3.05, 10.474, 12.704], [0.887, 4.669, 9.561], [0.984, 4.418, 7.931], [2.632, 0.924, 10.327], [10.435, 6.64, 14.323], [9.368, 2.627, 7.424], [5.581, 10.121, 12.946], [7.318, 6.586, 5.269], [1.026, 5.926, 5.673], [5.529, 4.662, 5.814], [1.505, 9.669, 19.736], [3.861, 6.346, 22.01], [6.348, 1.1, 23.77], [3.861, 9.846, 22.012], [6.334, 2.973, 19.659], [6.391, 6.347, 21.813], [1.144, 6.342, 21.834], [4.49, 0.767, 15.84], [6.348, 4.598, 23.767], [3.549, 1.092, 23.83], [8.173, 2.329, 18.956], [8.788, 8.094, 23.833], [1.103, 4.593, 23.79], [6.348, 8.103, 23.763], [9.118, 2.839, 22.018], [2.606, 3.208, 17.18], [6.338, 9.824, 19.672], [3.404, 7.656, 17.531], [6.963, 4.637, 17.912], [10.461, 4.619, 20.262], [2.571, 8.019, 19.506], [6.39, 9.853, 21.809], [2.4, 6.343, 23.413], [4.898, 8.372, 16.336], [1.006, 6.38, 19.71], [7.468, 4.326, 16.0], [10.236, 1.091, 22.313], [3.537, 1.35, 17.475], [7.641, 9.844, 23.398], [0.104, 8.157, 20.178], [1.145, 9.844, 21.832], [5.452, 8.05, 20.17], [5.598, 1.134, 20.246], [2.4, 2.842, 23.413], [4.743, 6.22, 18.161], [10.233, 4.591, 22.316], [9.461, 1.146, 16.814], [7.641, 6.344, 23.4], [2.4, 9.844, 23.414], [9.118, 9.842, 22.016], [7.015, 5.236, 14.285], [2.407, 1.154, 19.435], [6.393, 2.842, 21.81], [9.082, 4.214, 18.803], [8.17, 10.204, 19.166], [0.186, 10.196, 18.257], [7.641, 2.84, 23.399], [3.548, 8.093, 23.829], [4.979, 4.596, 22.294], [3.606, 4.462, 18.443], [6.313, 6.218, 19.557], [1.145, 2.838, 21.831], [3.864, 2.845, 22.014], [8.161, 6.774, 14.086], [0.564, 2.843, 16.342], [0.81, 9.422, 15.045], [4.978, 8.097, 22.292], [4.981, 1.096, 22.293], [10.427, 1.184, 20.2], [1.104, 8.095, 23.79], [8.787, 4.59, 23.831], [5.165, 10.335, 18.115], [10.234, 8.094, 22.315], [7.667, 4.683, 20.177], [10.145, 8.167, 16.801], [7.517, 7.633, 18.606], [1.105, 1.095, 23.79], [8.791, 1.09, 23.832], [2.48, 9.631, 17.554], [9.118, 6.343, 22.021], [3.547, 4.595, 23.828], [9.322, 3.971, 16.663], [7.244, 2.454, 15.501], [9.835, 6.126, 18.441], [0.609, 5.026, 13.733], [5.55, 9.977, 16.364], [1.189, 4.218, 15.107], [7.283, 8.443, 13.789], [4.866, 2.766, 18.22], [2.326, 7.207, 15.881], [1.709, 1.175, 16.27], [2.187, 5.946, 18.145], [8.83, 7.252, 17.546], [0.275, 2.86, 18.428], [9.297, 0.916, 18.659], [4.256, 5.063, 12.185], [2.412, 3.966, 19.912], [7.275, 10.194, 16.104], [1.326, 2.559, 19.91], [8.955, 2.169, 12.01], [9.901, 1.605, 14.512], [0.981, 10.152, 16.646], [0.76, 7.701, 15.46], [8.252, 1.048, 15.344], [5.057, 4.578, 20.126], [8.198, 6.455, 16.143]]}, "structure_after_r2SCAN": {"cell_angstrom": [10.5, 10.5, 29.0], "elements": "Si Si Si O O Si O Si O O O O O Si O Si O Si O O O Si O O Si O O O O O Si Si Si O Si Si O Si O O O O Si O Si O O O O O Si Si O O O Si Si O O O Si O O Si O O O O O O O O Hf O O O Hf O O O O O O O O O O O Hf Hf O O O O Hf O Hf Hf Hf Hf Hf O O O O Hf O Hf O Hf Hf O O O O Hf O O Hf O Hf Hf Hf O O Hf Hf O Hf Hf O O O O Hf O O O O O O O O O O O Ge Ge O O O O O O Ge O Ge O O O Ge O O Ge Ge Ge O O", "tags": "100000100111101010100010000011111100110000011010001111111110111101101000122212212212222111111221112121211212122211211122211221112212212111221221111111111111111111111111", "positions_angstrom": [[4.674, 6.481, 11.701], [4.351, 6.326, 8.75], [2.448, 8.462, 7.901], [2.838, 4.144, 6.061], [7.627, 9.33, 5.203], [5.653, 1.527, 7.65], [5.057, 0.866, 8.983], [7.677, 0.293, 5.898], [6.146, 0.677, 6.331], [1.859, 4.99, 12.526], [8.845, 6.54, 12.228], [3.922, 6.555, 10.272], [4.172, 7.767, 12.579], [7.079, 5.138, 6.004], [7.68, 9.563, 11.33], [1.261, 4.443, 6.311], [2.373, 4.203, 10.187], [0.442, 7.311, 6.252], [4.469, 9.462, 10.65], [1.574, 8.473, 6.518], [0.241, 3.421, 5.51], [9.214, 2.897, 5.826], [9.744, 4.174, 13.078], [8.537, 1.519, 5.167], [8.112, 7.9, 5.833], [5.745, 7.101, 8.592], [7.882, 7.853, 7.454], [10.353, 6.924, 7.703], [10.317, 3.689, 10.366], [10.083, 10.216, 11.845], [0.117, 7.518, 9.211], [9.083, 9.968, 10.567], [7.759, 5.944, 11.228], [0.474, 6.135, 9.996], [7.291, 6.694, 8.443], [4.309, 4.074, 6.74], [8.185, 0.175, 13.653], [7.246, 9.567, 12.901], [3.362, 9.729, 8.249], [4.557, 2.524, 7.052], [8.149, 4.062, 5.442], [8.451, 0.153, 7.316], [8.473, 1.536, 8.184], [9.578, 8.633, 9.782], [3.854, -0.009, 9.569], [7.405, 5.312, 7.595], [1.474, 8.394, 9.178], [3.285, 7.091, 7.815], [7.002, 2.208, 8.254], [9.685, 7.836, 5.399], [4.337, 9.373, 12.263], [9.267, 3.568, 11.606], [8.123, 6.49, 9.764], [3.318, 2.617, 12.124], [7.886, 4.322, 11.224], [10.048, 1.046, 12.815], [2.53, 1.202, 11.912], [8.952, 0.819, 9.613], [1.08, 1.584, 12.496], [4.376, 4.826, 8.174], [2.985, 4.142, 11.705], [6.283, 6.493, 11.59], [3.147, 10.403, 12.7], [0.909, 4.619, 9.561], [0.984, 4.418, 7.931], [2.682, 0.841, 10.319], [10.628, 6.298, 14.365], [9.368, 2.627, 7.424], [5.673, 9.93, 12.971], [7.318, 6.586, 5.269], [1.026, 5.926, 5.673], [5.529, 4.662, 5.814], [1.822, 9.165, 19.712], [4.22, 5.821, 22.0], [6.707, 0.575, 23.759], [4.22, 9.321, 22.002], [6.637, 2.441, 19.66], [6.749, 5.822, 21.802], [1.502, 5.817, 21.823], [4.778, 0.257, 15.847], [6.706, 4.072, 23.757], [3.908, 0.567, 23.82], [8.467, 1.866, 18.934], [9.147, 7.569, 23.823], [1.462, 4.068, 23.78], [6.707, 7.578, 23.752], [9.476, 2.314, 22.008], [2.917, 2.745, 17.117], [6.681, 9.281, 19.652], [3.733, 7.171, 17.505], [7.291, 4.265, 17.902], [10.803, 4.078, 20.244], [2.896, 7.522, 19.475], [6.749, 9.328, 21.798], [2.759, 5.818, 23.403], [5.256, 7.867, 16.332], [1.35, 5.868, 19.691], [7.779, 4.018, 15.989], [10.594, 0.566, 22.303], [3.816, 0.873, 17.45], [8.0, 9.319, 23.387], [0.446, 7.654, 20.165], [1.503, 9.319, 21.822], [5.757, 7.525, 20.165], [5.941, 0.602, 20.235], [2.758, 2.317, 23.402], [5.054, 5.718, 18.138], [10.591, 4.066, 22.305], [9.73, 0.743, 16.791], [8.0, 5.819, 23.39], [2.758, 9.318, 23.403], [9.476, 9.317, 22.006], [7.242, 5.013, 14.34], [2.712, 0.673, 19.422], [6.751, 2.317, 21.8], [9.39, 3.738, 18.787], [8.493, 9.758, 19.151], [0.498, 9.782, 18.253], [7.999, 2.315, 23.389], [3.907, 7.568, 23.819], [5.338, 4.071, 22.284], [3.921, 3.961, 18.404], [6.631, 5.706, 19.533], [1.504, 2.312, 21.821], [4.222, 2.32, 22.004], [8.339, 6.57, 14.124], [0.832, 2.404, 16.29], [1.024, 8.97, 15.059], [5.337, 7.572, 22.281], [5.339, 0.571, 22.283], [10.731, 0.72, 20.199], [1.463, 7.57, 23.78], [9.146, 4.065, 23.821], [5.461, 9.791, 18.128], [10.592, 7.569, 22.305], [7.978, 4.16, 20.167], [10.64, 7.662, 16.974], [7.859, 7.208, 18.685], [1.463, 0.57, 23.78], [9.149, 0.565, 23.822], [2.783, 9.15, 17.535], [9.477, 5.818, 22.011], [3.906, 4.07, 23.818], [9.636, 3.594, 16.653], [7.501, 2.136, 15.588], [10.123, 5.656, 18.51], [0.736, 4.688, 13.746], [5.862, 9.489, 16.374], [1.396, 3.795, 15.029], [7.398, 8.224, 13.795], [5.168, 2.257, 18.214], [2.662, 6.766, 15.835], [1.974, 0.716, 16.266], [2.496, 5.455, 18.106], [9.197, 6.856, 17.628], [0.57, 2.36, 18.394], [9.615, 0.476, 18.635], [4.307, 4.972, 12.147], [2.732, 3.473, 19.876], [7.571, 9.822, 16.16], [1.622, 2.08, 19.89], [9.025, 2.048, 12.034], [10.089, 1.318, 14.492], [1.276, 9.683, 16.649], [1.076, 7.254, 15.483], [8.476, 0.709, 15.371], [5.383, 4.07, 20.107], [8.542, 6.168, 16.179]]}, "run_times": ["melt and quench of 2 cells with the learned potential PET-MAD, 64 runs (168 atoms): 2,081 to 5,471 s each on 4 vCPUs (AMD EPYC, Intel Xeon).", "r²SCAN relaxation, 127 runs (168 atoms): 105 to 749 s each on 16 vCPUs (AMD EPYC, Intel Xeon).", "HSE06 single point, 4 runs (168 atoms): 431 to 1,491 s each on 16 vCPUs (AMD EPYC, Intel Xeon)."]}